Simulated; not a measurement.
{"formula": "LaPd2ZnGa", "space_group": "I-4m2", "property": "plasma frequency and Fermi velocity", "method": {"name": "r²SCAN", "program": "The DFT code and BoltzTraP2 26.3.1", "known_error": "In our tests on 28 metals, its plasma frequencies missed the measured ones by 13% in the median and were mostly too high, most of all in the magnets Fe and FeSn, at 1.7 and 2.6 times the measured."}, "notes": ["BoltzTraP2 interpolated the bands from 187 irreducible k-points. The sums over the Fermi surface are at 300 K, without spin–orbit coupling. The plasma frequency is Drude's, unscreened. All electrons are taken to have one mean free path λ, which isn't calculated. Correlations that make electrons heavier are left out."], "values": {"plasma_frequency_eV": 5.43, "rms_fermi_velocity_1e5_m_per_s": 6.38, "resistivity_times_mean_free_path_1e-16_ohm_m2": 11.0, "lowest_plasma_frequency_eV": 3.79, "highest_plasma_frequency_eV": 6.08, "resistivity_times_mean_free_path_along_best_axis_1e-16_ohm_m2": 8.81, "resistivity_times_mean_free_path_along_worst_axis_1e-16_ohm_m2": 21.8}, "structure": {"cell": {"a": 4.256, "c": 10.873}, "sites": [["La", "2a", 0, 0, 0], ["Pd", "4e", 0, 0, 0.3764], ["Zn", "2c", 0, 0.5, 0.25], ["Ga", "2d", 0, 0.5, 0.75]], "relaxed_in": "r²SCAN", "starting_structure": "a calculated one from the Alexandria database"}, "ground_state": {"method": "r²SCAN", "program": "dft", "energy_above_hull_meV_per_atom": 55, "magnetic_order": "none"}, "notes_on_the_results": {"notes": ["The plasma frequency is 6.08 eV in the ab plane and 3.79 along c, with a root mean square of 5.43. On their own k-mesh, these sums have 0.55 states per eV and atom at the Fermi level.", "The resistivity times λ is 8.81 × 10⁻¹⁶ Ω m² in the ab plane and 21.8 along c, with a harmonic mean of 11.0."]}, "run_times": {"this_property": ["r²SCAN single point with band energies, 3 runs (5 atoms, 512 k-points): from 10 s (bands at 89 k-points) to 22 s (bands at 320 k-points) on 4 vCPUs (AMD EPYC), summing to 47 s.", "BoltzTraP2, band interpolation and Boltzmann transport, 2 runs (5 atoms, 5 bands): 8 s (89 irreducible k-points) and 9 s (187 irreducible k-points) on 4 vCPUs (Intel Xeon).", "Together these used 4.3 vCPU-minutes."]}}